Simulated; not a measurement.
{"formula": "CeGdSi2Br2", "space_group": "P3m1", "property": "relaxed structure and formation energy", "method": {"name": "r²SCAN+rVV10", "program": "dft", "known_error": "On layered crystals in our tests, it missed measured formation enthalpies by 0.08 eV per atom and volumes by 1.9% on average."}, "notes": ["A learned potential took the relaxation's first steps, and DFT finished it. No distortion of lower symmetry was looked for, except any that an order of spins or orbitals brings, so the crystal may be unstable against one.", "The hull is built from a list of measured and predicted phases of these elements, in the same method. Most of those were relaxed by a learned potential and then loosely by DFT, which in a few left the potential's cell as it was.", "The states at the Fermi level are averaged over about 0.1 eV.", "A label such as Si1 counts that element's sites, in the structure's order.", "Our list of phases has no other structure of this formula, so none was compared.", "r²SCAN leaves the 4f electron of trivalent Ce at the Fermi level, which can make an insulator a metal. A partly filled 4f shell has several states in r²SCAN, and a calculation can end in one that is up to 0.1 eV per atom above the lowest.", "Without a U, r²SCAN+rVV10 can turn an insulating oxide or halide with moments into a metal.", "r²SCAN+rVV10 can give a metal moments that are too large, or that the real one lacks, and can choose the wrong order.", "The moment on Ce is the spin alone, without the orbital moment, which opposes the spin and is usually larger."], "caution": "Some of these results are doubtful; see the notes after them.", "values": {"formation_energy_eV_per_atom": -1.383, "energy_above_hull_meV_per_atom": 12, "cohesive_energy_eV_per_atom": 4.92, "band_gap_eV": 0.0, "states_at_fermi_level_per_eV_per_atom": 0.3, "unenhanced_sommerfeld_coefficient_mJ_per_K2_per_mol_of_atoms": 0.7, "density_g_per_cm3": 5.53, "volume_Å3_per_atom": 25.69, "magnetic_order": "ferrimagnetic", "kind_of_order_is_decided_in_this_method": true, "net_moment_μB_per_formula_unit": 5.96, "dimensions_of_bonding": 2, "is_polar": true, "nearest_neighbours_Å": {"Si–Si": 2.35, "Gd–Br": 2.97, "Ce–Br": 3.03}, "neighbours": {"Ce": "3 Br at 3.03 Å and 6 Si (3 at 3.04 and 3 at 3.16 Å)", "Gd": "3 Br at 2.97 Å and 6 Si (3 at 2.98 and 3 at 3.10 Å)", "Si1": "3 Si at 2.35 Å, 3 Ce at 3.04 Å and 3 Gd at 3.10 Å", "Si2": "3 Si at 2.35 Å, 3 Gd at 2.98 Å and 3 Ce at 3.16 Å", "Br1": "3 Gd at 2.97 Å [BrGd₃ trigonal pyramid]", "Br2": "3 Ce at 3.03 Å [BrCe₃ trigonal pyramid]"}, "shortest_distances_of_other_pairs_Å": {"Ce–Gd": 3.96}, "lowest_mixture_of_other_formulas": [{"formula": "CeBr3", "space_group": "P6_3/m", "share_of_atoms": 0.407, "formation_energy_eV_per_atom": -2.185, "structure_is_from": "the Materials Project"}, {"formula": "CeGd2Si4", "space_group": "Immm", "share_of_atoms": 0.259, "formation_energy_eV_per_atom": -0.805, "structure_is_by_analogy": true}, {"formula": "Gd10Si17", "space_group": "Imm2", "share_of_atoms": 0.25, "formation_energy_eV_per_atom": -0.718, "structure_is_by_analogy": true}, {"formula": "CeSiBr", "space_group": "P-3m1", "share_of_atoms": 0.083, "formation_energy_eV_per_atom": -1.398, "structure_is_by_analogy": true}], "energy_above_that_mixture_meV_per_atom": 12}, "structure": {"cell": {"a": 4.062, "c": 10.786}, "sites": [["Ce", "1a", 0, 0, 0], ["Gd", "1a", 0, 0, 0.3676], ["Si", "1b", "1/3", "2/3", 0.1797], ["Si", "1c", "2/3", "1/3", 0.1966], ["Br", "1b", "1/3", "2/3", 0.5362], ["Br", "1c", "2/3", "1/3", 0.8216]], "relaxed_in": "r²SCAN+rVV10", "before_relaxation": {"source": "a calculated one from the Open Quantum Materials Database", "space_group": "P3m1", "cell": {"a": 4.117, "c": 11.385}, "sites": [["Ce", "1a", 0, 0, 0], ["Gd", "1a", 0, 0, 0.3504], ["Si", "1b", "1/3", "2/3", 0.175], ["Si", "1c", "2/3", "1/3", 0.1884], ["Br", "1b", "1/3", "2/3", 0.5096], ["Br", "1c", "2/3", "1/3", 0.8286]]}}, "notes_on_the_results": {"notes": ["Through its 3 Br, Ce shares corners with 6 Ce (Ce–Br–Ce 84°). Through its 3 Br, Gd shares corners with 6 Gd (Gd–Br–Gd 86°). That count leaves out Si.", "The strongest bonds, judged by their lengths, form layers, and the shortest contact between those is Br–Br at 3.87 Å.", "The formation energy is relative to fcc Ce, ferromagnetic hcp Gd, diamond Si and solid Br₂.", "A distortion to a lower symmetry strains the crystal by up to 0.2%, which is averaged out in the structure that is given.", "Its electrons could fill whole bands, but these overlap the next by at least 1.26 eV."]}, "run_times": {"relaxation_and_ground_state": ["The learned potential PET-OMat, first guess at the structure, which DFT may not use (6 atoms): 7 s on 4 vCPUs (AMD EPYC).", "r²SCAN+rVV10 single point, 4 runs (6 atoms, spin-polarised): from 54 s (243 k-points, light settings) to 99 s (288 k-points, light settings) on 4 vCPUs (Intel Xeon), summing to 4.7 min.", "r²SCAN+rVV10 single point, 12 runs (spin-polarised): from 24 s (12 atoms, 144 k-points, light settings) to 29 min (24 atoms, 144 k-points) on 16 vCPUs, summing to 76 min.", "r²SCAN+rVV10 relaxation, 8 runs (spin-polarised): from 32 s (6 atoms, 243 k-points, 2 steps) to 53 min (24 atoms, 144 k-points, 4 steps) on 16 vCPUs, summing to 1.9 h.", "r²SCAN+rVV10 relaxation, 3 runs (24 atoms, spin-polarised): from 25 min (72 k-points, 7 steps) to 61 min (144 k-points, 5 steps) on 32 vCPUs (Intel Xeon), summing to 2.0 h.", "r²SCAN+rVV10 relaxation, with its SCF unconverged, 3 runs (24 atoms, spin-polarised): from 12 min (72 k-points) to 31 min (144 k-points) on 16 vCPUs (Intel Xeon), summing to 58 min.", "r²SCAN+rVV10 single point with band energies (6 atoms, 576 k-points, bands at 365 k-points, spin-polarised): 4.1 min on 16 vCPUs (Intel Xeon).", "Together these used 133 vCPU-hours."]}}